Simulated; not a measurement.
{"formula": "FeSe4O10", "space_group": "Pnc2", "property": "orbital make-up of the electronic states", "method": {"name": "r²SCAN+U (U = 2.5 eV on Fe), with Löwdin's projections of the states", "program": "our DFT code", "known_error": "In our tests on eleven compounds of Cr to Ni, VASP's U, which acts on other orbitals than our DFT code's, gave the d states 1 to 9 points more of the valence edge, in one made the lowest empty state another band's, and moved the d states' centre up by up to 0.4 eV and the anion's p down by up to 0.6 in the five where those were compared, while another choice of orbitals often changes a share by 10 to 60% of itself."}, "notes": ["Our DFT code projects the states on free atoms' orbitals, made orthogonal by Löwdin's method, and our own script averages over energy, so counts and shares are approximate.", "A shell's centre is the mean energy of the middle 80% of its filled states, over all its element's atoms, and its marks are the means around their 10% and 90% points. Its count includes its share of the bonds, so a formally empty shell has one too.", "What a shell has below the lowest energy that is counted, as in the 2s bands of N, O and F, is left out, so its count can be short.", "Energies are from the valence-band top, and states are counted down to −12 eV. A shell may have gaps between its marks, so its centre is a mean and needn't be a level. Weight in a distant band can pull a mark far out, and the centre too.", "The U lowers the filled states of the shell that it acts on and raises the empty ones, so these figures depend on its size.", "The shares of the highest filled and the lowest empty state are means over any states that are degenerate with them. Those within 0.3 eV can differ, since a flatter band nearby can outweigh that state.", "The rest of the states lies in shells that aren't named, such as most elements' outer s, or in no orbital, as between the atoms. Most metals' empty p shells aren't projected on, so their neighbours' counts and shares take in part of that weight.", "These states are calculated without spin–orbit coupling, which would split Se 4p.", "The remaining notes are on the crystal's structure and ground state.", "In our tests on oxides, the gap in r²SCAN with a U missed measured ones by 0.5 eV on average, and was about as often too wide as too narrow.", "r²SCAN+U can choose the wrong magnetic order, or give one to a crystal that really has none."], "caution": "The crystal's structure or ground state is in some doubt; see the notes after the results.", "structure": {"cell": {"a": 5.878, "b": 6.921, "c": 10.375}, "sites": [["Fe", "2a", 0, 0, 0], ["Se", "4c", 0.2256, 0.1481, 0.2945], ["Se", "4c", 0.2822, 0.6427, 0.1142], ["O", "2a", 0, 0, 0.3688], ["O", "2b", 0.5, 0, 0.5281], ["O", "4c", 0.1226, 0.1762, 0.1446], ["O", "4c", 0.1642, 0.142, 0.8626], ["O", "4c", 0.2669, 0.6779, 0.5062], ["O", "4c", 0.4196, 0.7357, 0.2394]], "relaxed_in": "r²SCAN+U (U = 2.5 eV on Fe)", "starting_structure": "a calculated one from the Materials Project"}, "values": {"filled_shells": {"Fe 3d": {"electrons_per_atom": 5.6, "centre_eV": -5.96, "lower_mark_eV": -7.5, "upper_mark_eV": -2.1}, "Se 4p": {"electrons_per_atom": 2.0, "centre_eV": -5.02, "lower_mark_eV": -7.7, "upper_mark_eV": -1.5}, "O 2p": {"electrons_per_atom": 4.8, "centre_eV": -2.81, "lower_mark_eV": -6.7, "upper_mark_eV": -0.8}}, "shares_within_0.3_eV_of_the_valence_band_top_percent": {"O 2p": 70, "Se 4p": 14, "Fe 3d": 1, "the rest": 15}, "shares_within_0.3_eV_of_the_conduction_band_bottom_percent": {"O 2p": 66, "Se 4p": 15, "Fe 3d": 1, "the rest": 17}, "shares_of_the_highest_filled_state_percent": {"O 2p": 69, "Se 4p": 13, "Fe 3d": 2, "the rest": 16}, "shares_of_the_lowest_empty_state_percent": {"O 2p": 67, "Se 4p": 16, "Fe 3d": 1, "the rest": 16}}, "ground_state": {"method": "r²SCAN+U", "program": "our DFT code", "energy_above_hull_meV_per_atom": 98, "magnetic_order": "antiferromagnetic"}, "notes_on_the_results": {"notes": ["The remaining notes are on the crystal's structure and ground state.", "The electrons with a U may settle in several states, and this is the lowest that a search found in this cell."]}, "run_times": {"this_property": ["Our DFT code, r²SCAN+U single point with density of states (60 atoms, 45 k-points, 240-point k-mesh for the density of states, spin-polarised): 10 min on 16 vCPUs (AMD EPYC)."]}}